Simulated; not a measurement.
{"property": "core-level binding energies and their shifts (XPS)", "surface": "hydroxylated monoclinic HfO₂(-111), with 2.3 terminal OH and 2.3 bridging OH per nm²", "species": "N2O (nitrous oxide), adsorbed whole. Its O is bonded to 1 Hf of the surface.", "structure_from": "r²SCAN+rVV10 in our DFT code relaxed it, after a search with a learned potential. It's the lowest structure found in which the adsorbate stays whole, and its reactions, which may lead lower, weren't searched for. In that functional it lies at -0.62 eV from the clean slab and the free adsorbate.", "series": ["Core levels after adsorption of oxidants on hydroxylated monoclinic HfO₂(-111), with 2.3 terminal OH and 2.3 bridging OH per nm², changing the oxidant", "Core levels after adsorption of N2O on hydroxylated crystalline oxides, changing the oxide", "Core levels after adsorption of N2O on hydroxylated HfO₂, changing its form and face", "Core levels after adsorption of N2O on the metals, nitrides and oxides that meet in selective deposition, changing the surface", "Core levels after adsorption of N2O on monoclinic HfO₂(-111), changing how the surface is ended"], "slab": "The slab was cut from the bulk crystal, with 3 trilayers, of which the lowest is held. Water was split on it, at places that were sought with the learned potential PET-MAD and ranked in r²SCAN+rVV10. Its back has the same ending, which is held too. Here its cell has 12 H, 79 O, 36 Hf and 2 N in all, on 1.31 nm², which makes 0.76 of the added species per nm². A terminal OH can lean over to bridge two Hf at almost no change of energy, so an adsorbate can move it. On the like face of ZrO₂ every OH is bridging.", "definition": "A binding energy is the energy that takes one electron out of that atom's core shell, with the other electrons relaxed and the nuclei held, as in the main line of an X-ray photoelectron spectrum (XPS). It counts from the clean face's vacuum level, with the substrate's own lines held where they are on the clean face, as spectra are aligned in practice. A measured spectrum counts from the sample's Fermi level, and so lies several eV lower, so it's the distances between the lines here, the substrate's included, that compare with one. A shift is this line less the other, so that a positive one is a higher binding energy. Its initial-state part is the change in the depth of the shell's Kohn–Sham level without a hole, and its final-state part is the rest, which is negative where the hole is better screened. Satellites, multiplets and vibrations are left out.", "method": "Plane-wave PAW DFT in VASP 6.6.1, in r²SCAN, HSE06 and PBEsol, all on that one structure, with a cutoff of 450 eV, real-space projectors, Gaussian smearing of 0.05 eV, the Γ point, and the Coulomb kernel cut off across the vacuum. The PAW files are H, O, Hf_sv_GW and N_GW. Each energy is the difference of two self-consistent total energies, with and without the hole (ΔSCF). The hole is spherical and has no spin, and the rest of the core is frozen. The runs have no spin. The electron leaves the slab. Our own classical correction turns the thin slab, with a hole in every cell, into a thick solid with one hole. It treats the hole as a charge in a layered dielectric (after Komsa and Pasquarello, Phys. Rev. Lett. 110, 095505, 2013), whose permittivity is the slab's own answer to a field in r²SCAN. With a hole the bands' fillings are held, with few or no empty bands, so VASP's warnings of too few bands and of their order are expected. The energy is minimised until a step gains under 3 meV, or for at most 16 steps (twice, if those still gain over 30), in PBEsol from the ground state's orbitals, and then in each other functional from the last one's. That aims at the state which grows out of the ground state, though where the hole pulls an empty level down, electrons can drift into it. Charges are Bader's, from critic2, and count the hole's own. They're only a rough guide to a shift, since a hole makes its atom's basin swell, and the border between two atoms of one element moves easily. So a species' gain of Bader electrons overstates what the hole draws from the slab, most of all where its atom is bonded to the surface. A bond here is a distance within about 0.4 Å of the sum of two covalent radii.", "scale": "The calculation gives only differences, so each functional is made to match one measured line of each element, which no shift depends on: O 1s at 539.9 eV in H2O gas (as given by Ozaki et al., 2016); N 1s at 405.52 eV in NH3 gas (as given by Jana and Herbert, 2023); Hf 4f7/2 at 14.2 eV from the Fermi level in hafnium (as given by the X-Ray Data Booklet), with HSE06 made to match r²SCAN on HfCl4 gas instead. ", "known_errors": "Our lab check was on OH, water and small molecules on oxides, half of them on TiO₂. r²SCAN missed 14 measured shifts between two lines of one element in one sample by 0.30 eV on average, or 11% of their mean size (HSE06 by 0.31 eV and PBEsol by 0.29 eV), and by 1.1 at most, and had the right sign in 14 of the 14 of 0.2 eV or more. It missed 4 distances between lines of unlike elements by 0.34 eV on average, or 0.16% (HSE06 by 0.26 eV and PBEsol by 0.53 eV), and by 0.5 at most. That met our own marks. It had no case like this one, with such a species on this sort of substrate, so these values' errors may be larger. A transition metal's own line in a compound is less sure: r²SCAN missed 6 measured shifts of Ti, Cr, Fe and Co between gases by 0.45 eV on average, or 18% (HSE06 by 0.30 eV). The scale of Hf is set in a metallic crystal, and carries over to other materials less well. On such scales r²SCAN's binding energies of gases were off from measurements by -0.1 to +0.1 eV for Sn, -1.2 to -0.3 eV for Ti, -1.1 to -0.3 eV for Cr, +0.3 to +0.4 eV for Fe and +0.2 to +0.9 eV for Co (at most 0.3%), and no other element was tested. A distance between such a line and another element's has that error too, and shifts between like compounds should be surer. On the molecules by which we chose the PAW files, r²SCAN's shifts differed on average from those of all-electron PySCF, whose whole core relaxes, by 0.03 eV for O (2%; 8 molecules; 0.05 eV in the final-state part alone), 0.04 eV for N (1%; 8 molecules; 0.02 eV in the final-state part alone) and 0.04 eV for Hf (2%; 3 molecules; 0.25 eV in the final-state part alone). In tests on a few insulators and semiconductors, a line moved by 0.03 eV on average and 0.16 at most with the holes twice as far apart, at the same coverage (21 holes, in PBEsol); by 0.03 eV on average and 0.10 at most with a thicker slab (9 holes, in PBEsol); by 0.01 eV on average and 0.08 at most with a finer k-mesh (15 holes, in PBEsol); by 0.03 eV on average and 0.13 at most with a cutoff of 600 eV and exact projectors (9 holes, in r²SCAN). Between our thin slabs of one compound, the distance of the substrate's own lines from each other varies by up to about 0.4 eV (0.7 in SrTiO₃). No shift of a surface species from a free molecule was checked against measurements, and such a one also has the error of the face's vacuum level. The lines are for this coverage, and include the field of the species in the other cells. In three PBEsol tests outside metals, a quarter of the coverage moved a line by 0.14 to 0.37 eV, or 14 to 27% of the species' change to the vacuum level. A line also depends on its structure: bonds 0.02 Å shorter moved one molecule's Hf 4f by 0.22 eV.", "substrate": {"about": "Its own lines are of a hole on one atom near the clean slab's middle, which is only 5 Å under its outermost atoms, moved by their initial-state shifts to the mean of that element's atoms there.", "binding_energy_eV": {"Hf 4f7/2": {"r²SCAN": 21.33, "HSE06": 21.31, "PBEsol": 20.97}, "O 1s": {"r²SCAN": 535.2, "HSE06": 535.2, "PBEsol": 535.35}}, "standard_deviation_of_those_atoms'_levels_in_r²SCAN_eV": {"Hf": 0.05, "O": 0.21}, "electronic_permittivity_in_the_slab's_middle_in_r²SCAN": 4.5, "change_of_the_vacuum_level_from_the_clean_face's_in_r²SCAN_eV": -0.15}, "lines": [{"line": "O 1s", "atom": "O1", "which_is": "O in N2O, bonded to N, and to Hf of the surface", "atoms_like_it_with_itself": 1, "bond_lengths_ang": {"N": [1.19], "surface Hf": [2.5]}, "height_over_the_clean_face's_outermost_heavy_atom_ang": 0.6, "doubt": "Its energy was slow to settle, probably as electrons drifted into a level that the hole pulls down. So every functional's value may include some or all of that transfer, and a measured line may be split, or lie higher. ", "binding_energy_eV": {"r²SCAN": 540.76, "HSE06": 540.71, "PBEsol": 540.65}, "shifts": [{"from": "the substrate's own line", "eV": {"r²SCAN": 5.56, "HSE06": 5.52, "PBEsol": 5.3}, "initial-state_part_in_r²SCAN_eV": 3.79, "final-state_part_in_r²SCAN_eV": 1.77}, {"from": "free N2O's O bonded to N", "eV": {"r²SCAN": -1.04, "HSE06": -0.97, "PBEsol": -1.17}, "initial-state_part_in_r²SCAN_eV": 0.67, "final-state_part_in_r²SCAN_eV": -1.71}], "in_r²SCAN": {"bader_charge_without_and_with_the_hole_e": [-0.42, -0.27], "species'_gain_of_bader_electrons_with_the_hole": 0.17, "correction_for_the_hole's_images_already_included_eV": 2.63}}, {"line": "N 1s", "atom": "N2", "which_is": "N in N2O, bonded to N and O", "atoms_like_it_with_itself": 1, "bond_lengths_ang": {"N": [1.12], "O": [1.19]}, "height_over_the_clean_face's_outermost_heavy_atom_ang": 1.1, "rerun": "So r²SCAN and HSE06 were run again from r²SCAN's own ground state, which stops sooner, with less of that transfer, and those are the values here. Where a transfer is real, the first value may be the better one. PBEsol's correction for the images takes the new dipole too. At first r²SCAN gave 410.67 eV.", "doubt": "Its energy was slow to settle, probably as electrons drifted into a level that the hole pulls down. So every functional's value may include some or all of that transfer, and a measured line may be split, or lie higher. ", "binding_energy_eV": {"r²SCAN": 411.01, "HSE06": 411.42, "PBEsol": 410.45}, "shifts": [{"from": "free N2O's N bonded to N and O", "eV": {"r²SCAN": -1.58, "HSE06": -1.44, "PBEsol": -1.94}, "initial-state_part_in_r²SCAN_eV": 0.47, "final-state_part_in_r²SCAN_eV": -2.05}], "in_r²SCAN": {"bader_charge_without_and_with_the_hole_e": [-0.08, -0.35], "species'_gain_of_bader_electrons_with_the_hole": 0.43, "correction_for_the_hole's_images_already_included_eV": 2.53}}, {"line": "N 1s", "atom": "N3", "which_is": "N in N2O, bonded to N", "atoms_like_it_with_itself": 1, "bond_lengths_ang": {"N": [1.12]}, "height_over_the_clean_face's_outermost_heavy_atom_ang": 1.5, "doubt": "Its energy was slow to settle, probably as electrons drifted into a level that the hole pulls down. So every functional's value may include some or all of that transfer, and a measured line may be split, or lie higher. ", "binding_energy_eV": {"r²SCAN": 407.2, "HSE06": 407.65, "PBEsol": 407.07}, "shifts": [{"from": "free N2O's N bonded to N", "eV": {"r²SCAN": -1.32, "HSE06": -1.08, "PBEsol": -1.4}, "initial-state_part_in_r²SCAN_eV": 0.68, "final-state_part_in_r²SCAN_eV": -2.0}], "in_r²SCAN": {"bader_charge_without_and_with_the_hole_e": [0.5, -0.15], "species'_gain_of_bader_electrons_with_the_hole": 0.31, "correction_for_the_hole's_images_already_included_eV": 2.57}}, {"line": "Hf 4f7/2", "atom": "Hf4", "which_is": "surface Hf bonded to 6 O, and to O of the species", "atoms_like_it_with_itself": 1, "bond_lengths_ang": {"O": [2.0, 2.11, 2.12, 2.13, 2.17, 2.24], "species O": [2.5]}, "height_over_the_clean_face's_outermost_heavy_atom_ang": -1.9, "binding_energy_eV": {"r²SCAN": 21.54, "HSE06": 21.53, "PBEsol": 21.19}, "shifts": [{"from": "the substrate's own line", "eV": {"r²SCAN": 0.21, "HSE06": 0.23, "PBEsol": 0.21}, "initial-state_part_in_r²SCAN_eV": 0.14, "final-state_part_in_r²SCAN_eV": 0.07}], "in_r²SCAN": {"bader_charge_without_and_with_the_hole_e": [2.64, 2.78], "correction_for_the_hole's_images_already_included_eV": 2.24}}], "agreement_of_the_functionals": {"shifts_whose_sign_they_agree_on": 5, "shifts_whose_sign_they_disagree_on": 0, "their_mean_span": "0.26 eV, or 13% of the shifts' mean size"}, "clean_face's_top_atoms'_binding_energies_in_r²SCAN_eV": ["O bonded to H and Hf, 0.0 Å deep: 535.96", "Hf bonded to 7 O, 1.9 Å deep: 21.28", "Hf bonded to 7 O, 2.2 Å deep: 21.59", "O bonded to H and 2 Hf, 0.6 Å deep: 536.22", "O bonded to 3 Hf, 1.3 Å deep: 534.75", "O bonded to 3 Hf, 1.2 Å deep: 535.15", "Hf bonded to 6 O, 1.9 Å deep: 21.52", "O bonded to 4 Hf, 2.8 Å deep: 535.51", "O bonded to 3 Hf, 2.0 Å deep: 534.75", "O bonded to 3 Hf, 1.7 Å deep: 535.11", "O bonded to 3 Hf, 3.2 Å deep: 535.19"], "structure": {"about": "In Å, with z along the outward normal. The atoms with lines are numbered, and the rest of the species and the slab's nearest atoms follow.", "cell_ang": [[11.87, 0.0, 0.0], [-4.945, 11.033, 0.0], [0.0, 0.0, 23.0]], "atoms": ["O1 0.00 0.00 0.00", "N2 0.98 0.48 0.47", "N3 1.90 0.92 0.94", "Hf4 -0.42 0.05 -2.46", "O -0.35 -0.16 -4.46", "O 1.61 0.62 -2.32", "O -1.66 -1.52 -1.76", "O 0.69 -1.76 -2.56", "O -0.85 2.11 -1.93", "O -2.48 0.50 -3.22", "O 2.41 -1.78 -0.58", "H -2.40 1.79 -0.05", "O 1.77 3.23 -1.22", "H 3.23 -1.85 -0.08", "Hf 2.69 -1.23 -2.53", "Hf -2.14 0.64 -5.32", "Hf -3.44 -1.48 -2.81", "Hf -0.56 -3.37 -2.29", "Hf -2.92 2.45 -2.52", "H 2.29 3.98 -0.82"]}, "run_times": ["the ground state of a slab in VASP, in PBEsol and then r²SCAN and then HSE06, with its answer to a field (129 atoms): 3,390 s on 16 vCPUs (AMD EPYC).", "a core hole of a slab in VASP, in PBEsol and then r²SCAN and then HSE06, 4 runs (129 atoms): 1,728 to 3,501 s each on 16 vCPUs (AMD EPYC, Intel Xeon).", "a core hole of a slab in VASP, in r²SCAN and then HSE06 (129 atoms): 2,329 s on 16 vCPUs (AMD EPYC)."]}